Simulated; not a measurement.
{"formula": "Ca3In2Si3O12", "space_group": "Ia-3d", "property": "phonon spectrum", "method": {"name": "harmonic phonons by finite displacements in r²SCAN", "program": "The DFT code for the forces and phonopy 4.13 for the interpolation, with our own scripts for the force constants and sums", "known_error": "In our tests of r²SCAN on insulators without moments, the highest optical frequency at Γ, without any longitudinal shift, was typically 1.3% from the measured one (91 crystals) and the entropy at 298 K 1.2% (62), with nine in ten within about 6 and 4%, but one soft polar mode was 30% too low."}, "notes": ["The force constants are from frozen waves at 2 distinct wavevectors, on a superlattice that is at least 12 Å across.", "The LO–TO splitting is from Born charges and ε∞ found by perturbation theory with r²SCAN.", "The sums over the modes are given whether or not the crystal survives to each temperature, and leave out anharmonicity and thermal expansion.", "An instability between the calculated wavevectors could be missed, as could a weak one to a uniform strain.", "The Debye temperature is that of a Debye spectrum with the same mean frequency, and can lie far from the usual one, which rests on the sound waves.", "The dispersion's lines are in the reciprocal axes of the conventional cell, and run from Γ up to the wave that doubles the primitive cell. A point with * is interpolated, which is least sure for the lowest branches, and can make a real mode imaginary. At ζ = 0 the longitudinal modes have their shift for that direction. Only the lowest and the highest modes are listed, and … stands for the rest.", "The remaining notes are on the crystal's structure and ground state.", "The gap in r²SCAN is typically 20 to 30% too narrow, by our tests."], "structure": {"cell": {"a": 12.331}, "sites": [["Ca", "24c", 0.125, 0, 0.25], ["In", "16a", 0, 0, 0], ["Si", "24d", 0.375, 0, 0.25], ["O", "96h", 0.0404, 0.0528, 0.6611]], "relaxed_in": "r²SCAN", "starting_structure": "a calculated one from the Materials Project"}, "values": {"has_imaginary_modes": false, "highest_frequency_cm-1": 986, "optical_frequencies_at_gamma_cm-1": [96, 96, 96, 105, 105, 105, 119, 125, 125, 125, 126, 126, 126, 143, 143, 150, 150, 150, 157, 160, 160, 160, 160, 160, 165, 165, 166, 166, 166, 170, 170, 170, 173, 173, 173, 173, 189, 189, 189, 198, 198, 198, 198, 198, 198, 208, 208, 208, 210, 210, 210, 226, 226, 226, 239, 239, 239, 240, 240, 240, 243, 243, 247, 247, 247, 251, 251, 251, 251, 251, 251, 252, 252, 252, 259, 269, 269, 269, 281, 281, 289, 289, 289, 294, 294, 294, 296, 296, 296, 296, 296, 300, 304, 304, 304, 306, 307, 308, 308, 308, 317, 317, 317, 320, 320, 321, 321, 321, 328, 328, 328, 332, 332, 332, 333, 333, 333, 351, 351, 351, 355, 355, 355, 362, 362, 364, 364, 364, 364, 364, 367, 395, 402, 402, 416, 417, 422, 422, 422, 432, 432, 432, 434, 434, 434, 460, 460, 460, 469, 469, 477, 477, 482, 482, 482, 486, 486, 486, 494, 496, 496, 496, 504, 504, 504, 533, 533, 533, 537, 543, 543, 543, 546, 546, 546, 554, 554, 554, 570, 570, 578, 578, 578, 578, 578, 589, 589, 589, 608, 808, 808, 808, 822, 822, 822, 825, 825, 826, 826, 826, 827, 827, 827, 836, 836, 836, 837, 841, 841, 841, 844, 844, 847, 847, 847, 856, 856, 856, 856, 870, 870, 870, 881, 881, 886, 886, 897, 897, 897, 901, 901, 901, 958, 959, 984, 984, 984], "frequencies_at_zone_boundary_cm-1": {"H": [87, 87, 87, 87, 87, 87, 93, 93, 93, 93, 93, 93, 136, 136, 136, 136, 136, 136, 154, 154, 154, 154, 154, 154, 160, 160, 160, 160, 165, 165, 165, 165, 165, 165, 180, 180, 187, 187, 187, 187, 187, 187, 189, 189, 189, 189, 204, 204, 204, 204, 204, 204, 215, 215, 227, 227, 227, 227, 244, 244, 244, 244, 244, 244, 251, 251, 252, 252, 252, 252, 252, 252, 264, 264, 264, 264, 269, 269, 269, 269, 269, 269, 274, 274, 291, 291, 291, 291, 291, 291, 300, 300, 300, 300, 300, 300, 300, 300, 300, 300, 309, 309, 309, 309, 309, 309, 326, 326, 326, 326, 326, 326, 336, 336, 337, 337, 337, 337, 337, 337, 353, 353, 358, 358, 358, 358, 358, 358, 362, 362, 362, 362, 398, 398, 398, 398, 398, 398, 412, 412, 412, 412, 412, 412, 448, 448, 448, 448, 448, 448, 475, 475, 475, 475, 475, 475, 481, 481, 481, 481, 488, 488, 504, 504, 504, 504, 504, 504, 537, 537, 537, 537, 537, 537, 546, 546, 546, 546, 555, 555, 569, 569, 569, 569, 569, 569, 592, 592, 592, 592, 592, 592, 809, 809, 809, 809, 825, 825, 825, 825, 825, 825, 838, 838, 838, 838, 839, 839, 839, 839, 839, 839, 842, 842, 842, 842, 842, 842, 856, 856, 856, 856, 856, 856, 859, 859, 901, 901, 901, 901, 901, 901, 931, 931, 969, 969, 969, 969, 969, 969]}, "dispersion_cm-1": {"(ζ, 0, 0)": {"ζ = 0": [0, 0, 0, 96, 96, 97, 105, 105, 105, 119, 125, 125, 126, 126, 126, 126, 143, 143, 150, 150, 150, 157, 160, 160, 160, 160, 160, 165, 165, 166, 166, 166, "…", 901, 901, 901, 958, 959, 978, 984, 984, 984], "ζ = 1/2*": [48, 48, 90, 97, 97, 99, 100, 107, 108, 108, 112, 113, 113, 123, 123, 128, 131, 141, 144, 146, "…", 959, 961, 975, 978, 978, 980], "ζ = 1": [87, 87, 87, 87, 87, 87, 93, 93, 93, 93, 93, 93, 136, 136, 136, 136, 136, 136, 154, 154, 154, 154, 154, 154, 160, 160, 160, 160, 165, 165, 165, 165, 165, 165, 180, 180, 187, 187, 187, 187, 187, 187, 189, 189, 189, 189, 204, 204, 204, 204, 204, 204, 215, 215, 227, 227, 227, 227, 244, 244, 244, 244, 244, 244, 251, 251, "…", 856, 856, 856, 856, 856, 856, 859, 859, 901, 901, 901, 901, 901, 901, 931, 931, 969, 969, 969, 969, 969, 969]}, "(ζ, ζ, 0)": {"ζ = 0": [0, 0, 0, 96, 96, 97, 105, 105, 105, 119, 125, 125, 126, 126, 126, 126, 143, 143, 150, 150, 150, 157, 160, 160, 160, 160, 160, 165, 165, 166, 166, 166, "…", 901, 901, 901, 958, 959, 978, 984, 984, 984], "ζ = 1/4*": [35, 45, 66, 91, 99, 101, 101, 106, 109, 112, 122, 123, 123, 124, 124, "…", 960, 972, 979, 985, 986], "ζ = 1/2*": [67, 67, 84, 84, 102, 102, 108, 108, 115, 115, 117, 117, 121, 121, 125, 125, 129, 129, 131, 131, 145, 145, 150, 150, 163, 163, 166, 166, 167, 167, "…", 905, 905, 922, 922, 962, 962, 967, 967, 985, 985]}, "(ζ, ζ, ζ)": {"ζ = 0": [0, 0, 0, 96, 96, 97, 105, 105, 105, 119, 125, 125, 126, 126, 126, 126, 143, 143, 150, 150, 150, 157, 160, 160, 160, 160, 160, 165, 165, 166, 166, 166, "…", 901, 901, 901, 958, 959, 978, 984, 984, 984], "ζ = 1/2*": [89, 89, 89, 89, 96, 96, 96, 96, 121, 121, 121, 121, 124, 124, 124, 124, 131, 131, 131, 131, 135, 135, 135, 135, 171, 171, 171, 171, 172, 172, 172, 172, 182, 182, 182, 182, 189, 189, 189, 189, 190, 190, 190, 190, 200, 200, 200, 200, 212, 212, 212, 212, 212, 212, 212, 212, 225, 225, 225, 225, "…", 869, 869, 869, 869, 885, 885, 885, 885, 888, 888, 888, 888, 942, 942, 942, 942, 979, 979, 979, 979], "ζ = 1": [87, 87, 87, 87, 87, 87, 93, 93, 93, 93, 93, 93, 136, 136, 136, 136, 136, 136, 154, 154, 154, 154, 154, 154, 160, 160, 160, 160, 165, 165, 165, 165, 165, 165, 180, 180, 187, 187, 187, 187, 187, 187, 189, 189, 189, 189, 204, 204, 204, 204, 204, 204, 215, 215, 227, 227, 227, 227, 244, 244, 244, 244, 244, 244, 251, 251, "…", 856, 856, 856, 856, 856, 856, 859, 859, 901, 901, 901, 901, 901, 901, 931, 931, 969, 969, 969, 969, 969, 969]}}, "density_of_states": {"bin_width_cm-1": 50, "percent_of_modes": [0, 2, 7, 10, 10, 10, 12, 5, 5, 7, 6, 5, 0, 0, 0, 0, 10, 6, 1, 2]}, "mean_frequency_cm-1": 429, "mean_frequency_by_element_cm-1": {"Ca": 221, "In": 184, "Si": 573, "O": 485}, "debye_temperature_of_the_mean_frequency_K": 822, "widest_gap_cm-1": 200, "branch_groups": [{"branches": 192, "range_cm-1": [0, 608], "kinetic_energy_percent": {"O": 58, "Ca": 19, "In": 12, "Si": 11}}, {"branches": 48, "range_cm-1": [808, 986], "kinetic_energy_percent": {"O": 68, "Si": 32}}], "zero_point_energy_meV_per_atom": 79.7, "vibrational_free_energy_meV_per_atom": {"50 K": 80, "100 K": 79, "200 K": 72, "298 K": 59, "600 K": -16, "1000 K": -168}, "vibrational_entropy_J_per_K_mol_atoms": {"50 K": 0.6, "100 K": 3.2, "200 K": 9.9, "298 K": 16.1, "600 K": 30.3, "1000 K": 42.2}, "isochoric_heat_capacity_J_per_K_mol_atoms": {"50 K": 1.7, "100 K": 6.3, "200 K": 13.4, "298 K": 17.5, "600 K": 22.4, "1000 K": 23.9}, "isochoric_specific_heat_at_298_K_J_per_g_K": 0.559, "mean_on_site_force_constant_N_per_m": {"Ca": 131, "In": 303, "Si": 679, "O": 273}, "rms_displacement_along_one_axis_at_298_K_Å": {"Ca": 0.077, "In": 0.062, "Si": 0.059, "O": 0.074}, "rms_displacement_along_one_axis_at_0_K_Å": {"Ca": 0.047, "In": 0.032, "Si": 0.039, "O": 0.053}}, "ground_state": {"method": "r²SCAN", "program": "dft", "energy_above_hull_meV_per_atom": 0, "magnetic_order": "none"}, "notes_on_the_results": {"notes": ["The optical frequencies at Γ are without the shift of the longitudinal modes, which takes none above the highest.", "The zone's boundary is listed only where a wave doubles the cell. The softest mode there has 47% of its kinetic energy on In, 23% on O and 19% on Ca. In moves furthest."]}, "run_times": {"this_property": ["r²SCAN single point (80 atoms, 16 k-points): 56 s on 4 vCPUs (AMD EPYC).", "r²SCAN single point, 18 runs: from 29 s (80 atoms, 16 k-points) to 98 s (160 atoms, 2×2×2 k-mesh) on 16 vCPUs (AMD EPYC), summing to 15 min.", "r²SCAN DFPT permittivity and Born charges with their ground state (80 atoms, 3×3×3 k-mesh, further k-points of its own for the field's response): 98 s on 16 vCPUs (AMD EPYC).", "phonopy, phonon spectrum and thermal properties from given force constants (80 atoms): 10 s on 4 vCPUs (AMD EPYC).", "phonopy, phonon density of states from given force constants (80 atoms): 4 s on 4 vCPUs (AMD EPYC).", "phonopy, phonon dispersion from given force constants (80 atoms): 3 s on 4 vCPUs (AMD EPYC).", "Together these used 4.6 vCPU-hours."]}}